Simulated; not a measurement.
{"formula": "LuMnPO", "space_group": "Pmc2_1", "property": "effective masses", "method": {"name": "r²SCAN without spin–orbit coupling or phonons, as the bare bands' conductivity masses, averaged over each edge's carriers at 300 K", "program": "The DFT code and BoltzTraP2 26.3.1", "known_error": "Our tests don't cover masses that fail their checks, or that are from a gap under 0.1 eV."}, "notes": ["Carrier masses, by BoltzTraP2 on the DFT code's bands in r²SCAN without spin–orbit coupling, whose gap is 0.10 eV. They are averaged over the carriers in all of a band edge's valleys at 300 K, with one relaxation time. The figures in these notes are only a guide, and aren't given as values.", "The remaining notes are on the crystal's structure and ground state.", "r²SCAN can choose the wrong magnetic order, or give one to a crystal that really has none."], "caution": "Some of these results are doubtful; see the notes after them.", "structure": {"cell": {"a": 3.759, "b": 5.84, "c": 6.36}, "sites": [["Lu", "2a", 0, 0.0462, 0], ["Mn", "2b", 0.5, 0.3847, 0.3536], ["P", "2b", 0.5, 0.2201, 0.7265], ["O", "2a", 0, 0.2531, 0.2811]], "relaxed_in": "r²SCAN", "starting_structure": "a calculated one from the Open Quantum Materials Database"}, "values": {"electron_mass_mₑ": null, "hole_mass_mₑ": null}, "ground_state": {"method": "r²SCAN", "program": "dft", "energy_above_hull_meV_per_atom": 299, "magnetic_order": "antiferromagnetic"}, "notes_on_the_results": {"notes": ["Electrons: 0.11 mₑ along a, 0.42 along c and 2.27 along b, with a harmonic mean of 0.25. Their density-of-states mass, with all bands and valleys, is 0.45 mₑ. At the edge's own wavevector, the next band of its spin lies 1.18 eV higher. Among the states within 0.1 eV of the edge, that vertical distance falls to about 1.10 eV.", "Holes: 0.073 mₑ along a, 0.63 along c and 11.2 along b, with a harmonic mean of 0.19. Their density-of-states mass, with all bands and valleys, is 0.70 mₑ. At the edge's own wavevector, the next band of its spin lies 1.43 eV lower. Among the states within 0.1 eV of the edge, that vertical distance falls to about 0.69 eV.", "The magnetic cell is twice as large as the crystal's primitive cell. That folds the bands, so the next band can be the same one, brought from another wavevector.", "With a gap under 0.1 eV the masses are unsure, since a slight error in the levels could close it, or change a light mass greatly.", "The remaining notes are on the crystal's structure and ground state.", "The crystal lies 299 meV per atom above another structure of this formula, one from OQMD in space group P4/nmm.", "Without a U, the gap in r²SCAN of a compound with moments on an open d shell can be several times too narrow."]}, "run_times": {"this_property": ["r²SCAN single point with band energies, 6 runs (16 atoms, 150 k-points, spin-polarised): from 26 s (bands at 45 k-points) to 3.7 min (bands at 320 k-points) on 16 vCPUs (Intel Xeon), summing to 12 min.", "BoltzTraP2, band interpolation and Boltzmann transport (16 atoms, 6 bands, 610 irreducible k-points): 16 s on 4 vCPUs (AMD EPYC).", "Together these used 3.2 vCPU-hours."]}}